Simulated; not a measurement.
{"formula": "Li2TlAsBr6", "space_group": "R-3", "property": "Bader charges", "method": {"name": "r²SCAN+rVV10, with Bader's analysis of the density", "program": "our DFT code", "known_error": "In our tests on over 100 crystals, our DFT code's and VASP's mean charges of an element differed by 0.01 e in the median, and by about 0.3 e at most, in perchlorates, where our DFT code's match a calculation with all the electrons."}, "notes": ["A Bader charge is not an oxidation state: in a salt it's usually smaller, and in an alloy it also counts how the atoms share the space.", "Our own script averages the atoms' charges, and gives any maximum of the density on a bond between two like atoms of a non-metal or metalloid to those atoms.", "The values leave out spin–orbit coupling.", "The remaining notes are on the crystal's structure and ground state.", "Without spin–orbit coupling, the gap in r²SCAN+rVV10 of a halide of Tl or Pb is typically about 10% too narrow.", "With spin–orbit coupling a gap in r²SCAN+rVV10 is usually too narrow, so it needn't be nearer the real one than the gap without."], "values": {"mean_charges_e": {"Li": 0.91, "Tl": 0.73, "As": 1.06, "Br": -0.6}, "mean_basin_volumes_Å3": {"Li": 3.8, "Tl": 33.6, "As": 15.7, "Br": 36.8}}, "structure": {"cell": {"a": 6.706, "c": 23.066}, "sites": [["Li", "6c", 0, 0, 0.1683], ["Tl", "3a", 0, 0, 0], ["As", "3b", 0, 0, 0.5], ["Br", "18f", 0.0067, 0.3279, 0.4342]], "relaxed_in": "r²SCAN+rVV10", "starting_structure": "a calculated one from the Alexandria database"}, "ground_state": {"method": "r²SCAN+rVV10", "program": "our DFT code", "energy_above_hull_meV_per_atom": 38, "magnetic_order": "none"}, "notes_on_the_results": {"notes": ["The basins leave out 7% of the cell, where the density is under 0.001 electrons per bohr³."]}, "run_times": {"this_property": ["Our DFT code, r²SCAN+rVV10 single point with Bader charges (10 atoms, 196 k-points): 11 s on 16 vCPUs (Intel Xeon)."]}}